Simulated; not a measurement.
{"formula": "Ta4Ir5In", "space_group": "Pmmm", "property": "relaxed structure and formation energy", "method": {"name": "r²SCAN", "program": "dft", "known_error": "On alloys and other crystals with few anions or none in our tests, it missed measured formation enthalpies by 0.05 eV per atom and volumes by 1.5% on average. Its competing phases and elements may have used any of our builds. Put on one zero, their energies agreed within 0.13 meV per atom in nine of ten, but about one magnetic run in fifty ended in another state."}, "notes": ["A learned potential took the relaxation's first steps, and DFT finished it. No distortion of lower symmetry was looked for, except any that an order of spins or orbitals brings, so the crystal may be unstable against one.", "The values with spin–orbit coupling rest on a further run, with no atom moved. All the others leave it out.", "The hull is built from a list of measured and predicted phases of these elements, in the same method. Most of those were relaxed by a learned potential and then loosely by DFT, which in a few left the potential's cell as it was.", "In our tests the cohesive energies of 22 transition metals missed by 0.4 eV per atom on average, and a compound carries its elements' errors in proportion.", "The states at the Fermi level are averaged over about 0.1 eV.", "A label such as Ta1 counts that element's sites, in the structure's order.", "The formation energy is relative to bcc Ta, fcc Ir and tetragonal In.", "Our list of phases has no other structure of this formula, so none was compared."], "structure": {"cell": {"a": 2.89, "b": 3.795, "c": 14.642}, "sites": [["Ta", "2q", 0, 0, 0.0966], ["Ta", "2q", 0, 0, 0.2959], ["Ir", "1f", 0.5, 0.5, 0], ["Ir", "2t", 0.5, 0.5, 0.1963], ["Ir", "2t", 0.5, 0.5, 0.3929], ["In", "1c", 0, 0, 0.5]], "relaxed_in": "r²SCAN", "before_relaxation": {"source": "a calculated one from the Alexandria database", "space_group": "Pmmm", "cell": {"a": 2.904, "b": 3.833, "c": 14.711}, "sites": [["Ta", "2q", 0, 0, 0.0968], ["Ta", "2q", 0, 0, 0.2954], ["Ir", "1f", 0.5, 0.5, 0], ["Ir", "2t", 0.5, 0.5, 0.196], ["Ir", "2t", 0.5, 0.5, 0.3922], ["In", "1c", 0, 0, 0.5]]}}, "values": {"formation_energy_eV_per_atom": -0.554, "energy_above_hull_meV_per_atom": 61, "cohesive_energy_eV_per_atom": 7.54, "band_gap_eV": 0.0, "states_at_fermi_level_per_eV_per_atom": 0.67, "unenhanced_sommerfeld_coefficient_mJ_per_K2_per_mol_of_atoms": 1.59, "density_g_per_cm3": 18.61, "volume_Å3_per_atom": 16.06, "magnetic_order": "none", "formation_energy_with_spin_orbit_eV_per_atom": -0.551, "band_gap_with_spin_orbit_eV": 0.0, "states_at_fermi_level_with_spin_orbit_per_eV_per_atom": 0.71, "dimensions_of_bonding": 3, "is_polar": false, "nearest_neighbours_Å": {"Ta–Ir": 2.77, "Ir–In": 2.85}, "neighbours": {"Ta1": "8 Ir (4 at 2.77 and 4 at 2.80 Å) and 4 Ta (1 at 2.83, 2 at 2.89 and 1 at 2.92 Å) [cuboctahedron]", "Ta2": "8 Ir (4 at 2.78 and 4 at 2.80 Å), 3 Ta (2 at 2.89 and 1 at 2.92 Å) and 1 In at 2.99 Å [cuboctahedron]", "Ir1": "8 Ta at 2.77 Å and 4 Ir (2 at 2.87 and 2 at 2.89 Å) [cuboctahedron]", "Ir2": "8 Ta at 2.80 Å and 4 Ir (1 at 2.87, 1 at 2.88 and 2 at 2.89 Å) [cuboctahedron]", "Ir3": "4 Ta at 2.78 Å, 4 In at 2.85 Å and 4 Ir (1 at 2.88, 2 at 2.89 and 1 at 3.14 Å) [cuboctahedron]", "In": "8 Ir at 2.85 Å, 2 In at 2.89 Å and 2 Ta at 2.99 Å [cuboctahedron]"}, "lowest_mixture_of_other_formulas": [{"formula": "TaIr", "space_group": "Cmcm", "share_of_atoms": 0.667, "formation_energy_eV_per_atom": -0.652, "structure_is_by_analogy": true}, {"formula": "TaIr2", "space_group": "I4_1/amd", "share_of_atoms": 0.2, "formation_energy_eV_per_atom": -0.723, "structure_is_from": "our own calculations"}, {"formula": "IrIn3", "space_group": "Pnma", "share_of_atoms": 0.133, "formation_energy_eV_per_atom": -0.269, "structure_is_from": "the Materials Project"}], "energy_above_that_mixture_meV_per_atom": 61}, "notes_on_the_results": {"notes": ["The TaIr in the mixture lies 11 meV per atom below a measured form, which is in space group Pmma (COD 1523600).", "No lower state came from starting with parallel or opposed spins."]}, "run_times": {"relaxation_and_ground_state": ["The learned potential PET-MAD, first guess at the structure, which DFT may not use (10 atoms): 11 s on 4 vCPUs (AMD EPYC).", "r²SCAN single point, 8 runs (10 atoms): from 11 s (192 k-points, light settings) to 53 s (200 k-points, spin-polarised, light settings) on 4 vCPUs (Intel Xeon), summing to 4.2 min.", "r²SCAN single point, 4 runs (20 atoms, spin-polarised, light settings): from 9 s (100 k-points) to 53 s (96 k-points) on 16 vCPUs, summing to 1.7 min.", "r²SCAN relaxation, 2 runs (10 atoms): 11 s (588 k-points, 5 steps) and 14 s (252 k-points, 6 steps) on 16 vCPUs.", "r²SCAN single point with band energies (10 atoms, 280 k-points, bands at 274 k-points): 27 s on 16 vCPUs (Intel Xeon).", "r²SCAN single point with density of states (10 atoms, 126 k-points, 1,008-point k-mesh for the density of states): 15 s on 16 vCPUs (Intel Xeon).", "r²SCAN+SOC single point with density of states (10 atoms, 126 k-points, 1,008-point k-mesh for the density of states): 44 s on 16 vCPUs (Intel Xeon).", "Together these used 74 vCPU-minutes."]}}